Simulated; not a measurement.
{"formula": "Cr2Pd8As", "space_group": "Immm", "property": "altermagnetism and spin splitting", "method": {"name": "r²SCAN", "program": "dft", "known_error": "Its classing of a given order agreed with a second analysis for all 137 antiferromagnets in our tests, so it is as sure as the calculated order and structure."}, "notes": ["In the calculated order, spins are opposed in all of the Cr–Cr pairs at 3.96 Å and in none at 4.48 Å. The real crystal's pattern can be another.", "The remaining notes are on the crystal's structure and ground state.", "r²SCAN puts the magnetic metals Cr, Fe and Co too low in energy beside many of their compounds, so one that has been made can seem unstable, most of all where that element is among its competing phases.", "r²SCAN can give a metal moments that are too large, or that the real one lacks, and can choose the wrong order."], "structure": {"cell": {"a": 4.48, "b": 5.638, "c": 13.397}, "sites": [["Cr", "4i", 0, 0, 0.1889], ["Pd", "4g", 0, 0.2453, 0], ["Pd", "4j", 0.5, 0, 0.3149], ["Pd", "8l", 0, 0.2612, 0.3615], ["As", "2c", 0.5, 0.5, 0]], "relaxed_in": "r²SCAN", "starting_structure": "a calculated one from the Alexandria database"}, "values": {"is_altermagnet": false, "largest_spin_moment_within_a_sphere_μB": 3.43}, "ground_state": {"method": "r²SCAN", "program": "dft", "energy_above_hull_meV_per_atom": 69, "magnetic_order": "antiferromagnetic"}, "notes_on_the_results": {"notes": ["It isn't an altermagnet, since a translation takes one spin's atoms to the other's, which makes the two spins' bands the same at every k-point. None of the orders that were searched is one."]}}